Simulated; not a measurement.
{"formula": "U3Cu3Sb4", "space_group": "I-43d", "property": "electric field gradients and quadrupole couplings", "method": {"name": "r²SCAN", "program": "dft", "known_error": "In our tests on 74 crystals, none a known magnet or with a U, 83 quadrupole couplings lay typically 10% from the measured ones, but small ones can be far off, and in four salts with nearly degenerate d orbitals Fe's Mössbauer splittings were mostly 1.6 to 3 times too large."}, "notes": ["The gradients are for atoms at rest. Vzz is the tensor's principal value of largest size. A coupling is the size of eQVzz/h, for the isotope's tabulated quadrupole moment Q (Stone, IAEA, INDC(NDS)-0833, 2021).", "Spin–orbit coupling is left out, which can move the gradients at and beside U and Sb. In our tests it moved some heavy elements' by next to nothing, and Bi's in Bi₂Se₃ by over half.", "The remaining notes are on the crystal's structure and ground state.", "A partly filled 5f shell has several states in r²SCAN, and a calculation can end in one that is up to 0.1 eV per atom above the lowest, with another gap and another ranking of the magnetic orders. In our tests, r²SCAN's volumes for metals with moments on uranium ran from 4% too small to 7% too large.", "DFT can miss strong correlation in the 5f bands of uranium, so the real states at the Fermi level may be quite different.", "r²SCAN can give a metal moments that are too large, or that the real one lacks, and can choose the wrong order."], "caution": "Some of these results are doubtful; see the notes after them.", "values": {"sites": {"U": {"Vzz_1e21_V_per_m2": null}, "Cu": {"Vzz_1e21_V_per_m2": -0.47, "asymmetry": 0.37, "isotope": "63Cu", "quadrupole_coupling_size_MHz": 2.52, "highest_NQR_line_MHz": 1.29}, "Sb": {"Vzz_1e21_V_per_m2": -17.1, "asymmetry": 0.21, "isotope": "121Sb", "quadrupole_coupling_size_MHz": 225, "highest_NQR_line_MHz": 66.9}}}, "structure": {"cell": {"a": 9.698}, "sites": [["U", "12a", 0.375, 0, 0.25], ["Cu", "12b", 0.875, 0, 0.25], ["Sb", "16c", 0.0806, 0.0806, 0.0806]], "relaxed_in": "r²SCAN", "starting_structure": "a calculated one from the Materials Project"}, "ground_state": {"method": "r²SCAN", "program": "dft", "energy_above_hull_meV_per_atom": 0, "magnetic_order": "antiferromagnetic", "kind_of_order_is_decided_in_this_method": false}, "notes_on_the_results": {"notes": ["In 10²¹ V/m², Vzz comes out as +9.37 (asymmetry 0.08) at U. That isn't given as a value, since the f shell may be partly filled, and this calculation can't be relied on for which of its orbitals are filled.", "By Löwdin's projections, Cu's d orbitals hold 9.69 electrons, and dxy + dx²−y² − (dxz + dyz)/2 − dz² is 0.00, with z along the axis of Vzz. These counts move charge from anions to cations, so they compare only between sites with like neighbours, and to about 0.03 electron. A positive imbalance makes Vzz more positive, but uneven p orbitals, which aren't counted, often outweigh it.", "At Sb, a coarser mesh of k-points may change the gradient by up to a quarter, or by 0.04 × 10²¹ V/m² where it is small.", "The gradients are those of the magnetic state, whose order, uneven filling of the orbitals or slight distortion can give a site a gradient or an asymmetry that the structure's symmetry forbids. Where it makes a site's atoms differ, the largest is given. Vzz runs from −0.47 to −0.34 at Cu, from +8.96 to +9.37 at U and from −17.1 to −16.4 at Sb. An NQR line leaves out the hyperfine field of that order, which would split it.", "The remaining notes are on the crystal's structure and ground state.", "The ground state's moments on uranium are the spins alone, without the orbital moments that spin–orbit coupling brings. The real moments on uranium, and their order, may be quite different, and in many such metals they vanish.", "The magnetic order is undecided, since the lowest states are too close to rank with confidence.", "In its magnetic order, a distortion shifts atoms by up to 0.05 Å, which is averaged out in the structure that is given.", "The ground state's bands, in r²SCAN, touch or overlap only slightly, and that functional can close a real gap.", "Spin–orbit coupling takes the ground state's density of states at the Fermi level from 0.05 to 0.12 per eV per atom."]}, "run_times": {"this_property": ["r²SCAN single point with electric field gradients (40 atoms, 108 k-points, spin-polarised): 45 min on 32 vCPUs (Intel Xeon).", "r²SCAN single point with electric field gradients (40 atoms, 75 k-points, spin-polarised): 66 min on 16 vCPUs (AMD EPYC).", "r²SCAN single point (40 atoms, 108 k-points, spin-polarised): 46 min on 32 vCPUs (AMD EPYC).", "Together these used 66 vCPU-hours."]}}